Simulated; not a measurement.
{"formula": "BaSr3S4", "space_group": "Cmmm", "property": "electric field gradients and quadrupole couplings", "method": {"name": "r²SCAN+rVV10", "program": "dft", "known_error": "In our tests on 74 crystals, 83 quadrupole couplings of various elements lay typically 10% from the measured ones, and within 25% four times in five, though small ones can be far off."}, "notes": ["The gradients are for atoms at rest. Vzz is the tensor's principal value of largest size. A coupling is the size of eQVzz/h, for the isotope's tabulated quadrupole moment Q (Stone, IAEA, INDC(NDS)-0833, 2021). A site's number counts its element's sites in the structure's order.", "The remaining notes are on the crystal's structure and ground state.", "The gap in r²SCAN+rVV10 is typically 20 to 30% too narrow, by our tests."], "caution": "Some of these results are doubtful; see the notes after them.", "structure": {"cell": {"a": 8.655, "b": 12.23, "c": 4.321}, "sites": [["Ba", "2a", 0, 0, 0], ["Sr", "2b", 0.5, 0, 0], ["Sr", "4f", 0.25, 0.25, 0.5], ["S", "4h", 0.2598, 0, 0.5], ["S", "4i", 0, 0.2547, 0]], "relaxed_in": "r²SCAN+rVV10", "starting_structure": "a calculated one from the Alexandria database"}, "values": {"sites": {"Ba": {"Vzz_1e21_V_per_m2": 1.51, "asymmetry": 0.83, "isotope": "137Ba", "quadrupole_coupling_size_MHz": 8.63, "highest_NQR_line_MHz": 4.79}, "Sr1": {"Vzz_1e21_V_per_m2": -0.65, "asymmetry": 0.7, "isotope": "87Sr", "quadrupole_coupling_size_MHz": 4.77, "highest_NQR_line_MHz": 0.763}, "Sr2": {"Vzz_1e21_V_per_m2": -0.81, "asymmetry": 0.89, "isotope": "87Sr", "quadrupole_coupling_size_MHz": 5.98, "highest_NQR_line_MHz": 0.929}, "S1": {"Vzz_1e21_V_per_m2": 1.52, "asymmetry": 0.08, "Vzz_axis": "along b (towards a neighbouring Sr)", "isotope": "33S", "quadrupole_coupling_size_MHz": 2.55, "highest_NQR_line_MHz": 1.28}, "S2": {"Vzz_1e21_V_per_m2": -1.52, "asymmetry": 0.03, "Vzz_axis": "along b (along its bonds to Ba and Sr)", "isotope": "33S", "quadrupole_coupling_size_MHz": 2.54, "highest_NQR_line_MHz": 1.27}}}, "ground_state": {"method": "r²SCAN+rVV10", "program": "dft", "energy_above_hull_meV_per_atom": 16, "magnetic_order": "none"}, "notes_on_the_results": {"notes": ["By Löwdin's projections, S1's p orbital along the axis of Vzz holds 1.61 electrons, and the two across it 1.61 each on average; S2's p orbital along the axis of Vzz holds 1.62 electrons, and the two across it 1.62 each on average. These counts move charge from anions to cations, so they compare only between sites with like neighbours, and to about 0.03 electron. In our tests an imbalance of under 0.2 electron followed the gradient poorly.", "Where the asymmetry is near 1, Vzz's sign and axis say little."]}, "run_times": {"this_property": ["r²SCAN+rVV10 single point with electric field gradients (8 atoms, 180 k-points): 15 s on 4 vCPUs (AMD EPYC).", "r²SCAN+rVV10 single point (8 atoms, 180 k-points): 24 s on 4 vCPUs (AMD EPYC).", "Together these used 2.6 vCPU-minutes."]}}